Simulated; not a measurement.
{"formula": "TiNi3Zn2", "space_group": "P4/mmm", "property": "magnetic moments under pressure", "method": {"name": "r²SCAN, from cells of slightly less and more volume with the shape and atoms relaxed, at 0 K", "program": "dft", "known_error": "In our tests of r²SCAN on three strongly magnetic metals, the net moment's fall with pressure was within 12% of the measured one in two of them, but three times too small in YFe₂, and in 29 crystals whose d ln m/d ln V was 1 or more, another meta-GGA found no magnetic order in half, and typically differed by a factor of two in the rest."}, "caution": "The crystal's structure or ground state is in some doubt; see the notes after the results.", "values": {"log_moment_slope_with_log_volume": 0.67, "hydrostatic_bulk_modulus_GPa": 169}, "structure": {"cell": {"a": 2.73, "c": 9.737}, "sites": [["Ti", "1a", 0, 0, 0], ["Ni", "1d", 0.5, 0.5, 0.5], ["Ni", "2h", 0.5, 0.5, 0.1785], ["Zn", "2g", 0, 0, 0.3401]], "relaxed_in": "r²SCAN", "starting_structure": "a calculated one from the Alexandria database"}, "ground_state": {"method": "r²SCAN", "program": "dft", "energy_above_hull_meV_per_atom": 62, "magnetic_order": "ferromagnetic", "kind_of_order_is_decided_in_this_method": false}, "notes_on_the_results": {"notes": ["With 2% less and more volume (steps of 0.02 in ln V), and the shape and atoms relaxed, in the same magnetic order, the pressure changes by +3.53 and −3.22 GPa, which is a bulk modulus of 169 GPa. Each 1% of volume changes a by 0.36% and c by 0.28%.", "The integral of the spin density's size, which is 0.11 μB per atom, changes by −1.37% when squeezed and by +1.30% when stretched, so d ln m/d ln V is 0.67. The net moment changes by −0.003 and +0.001 μB per formula unit.", "The remaining notes are on the crystal's structure and ground state.", "Another structure of this formula, one from Alexandria in space group P-3m1, lies 46 meV per atom below the crystal.", "The magnetic order is undecided, since the lowest states are too close to rank with confidence. DFT often gives a metal weak moments that the real one lacks, so this one's may not be real."]}, "run_times": {"this_property": ["r²SCAN relaxation in a fixed cell, 7 runs (6 atoms, 1,176 k-points, spin-polarised): from 8 s to 24 s (both of those: 3 steps) on 16 vCPUs, summing to 1.7 min."]}}